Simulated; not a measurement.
{"material": "amorphous SiO₂/largely crystalline HfO₂ with an oxide layer of 50% Mg and 50% Nb, at 10.9×10¹⁴ cations/cm²", "family": "thinner and thicker dipole layers between amorphous silica and largely crystalline hafnia", "design": {"dopant": "Mg", "codopant": "Nb", "share": 50, "cations": 12}, "added_cations_1e14_per_cm2": {"Mg": 5.44, "Nb": 5.44}, "method": "Learned potentials made this structure. NEP89 quenched the two films, and PET-MAD relaxed them, and then, with every mass set to 25 u, melted the middle of the stack at 5000 K, held it at 3200 K for 4.5 ps, cooled it to 1400 K in 9 ps and then to 100 K, and relaxed it. r²SCAN at 500 eV (PAW, Γ point, dipole correction) then relaxed it for up to 12 steps, towards 0.12 eV/Å. Atoms tagged 0 stayed where the potentials put them, and those tagged 2 moved as one body. The undoped stacks' and crystalline oxides' values were calculated beforehand in the DFT code, with the same PAW files. A threshold shift is the vacuum step of a blank, which is the same stack with a layer of HfO₂, less this stack's. The blank's layer has as many cations as this one. What HSE06 adds to the blank is taken from a blank with eight. No cell was tested for whether bonds still join the silica to the hafnia.", "check_against_measurements": "At this dose the method failed its check. With La, Al and Y, mean shifts from the blank were 0.37 V off, where predicting no shift gives 0.29, though the three came out in the measured order. From the stack with no layer, which wasn't the check's zero, they were 0.20 V off. The measured values were interpolated or scaled from other doses, and the other elements and quantities are unchecked at this one. Measured with Mg alone, in other stacks: −0.2 V (Ritzenthaler et al., ICICDT 2015) and −0.5 V (Sato et al., VLSI Symposium 2008), both at unknown doses. No measured shift was compared for Nb.", "limits": "There is no silicon channel, gate metal or fixed charge, and the layer was put at the interface by hand. The potentials have no explicit long-range electrostatics. PET-MAD's energies favour large dipoles more than r²SCAN's do, so it probably exaggerates differences between layers. The slab's free faces can set its gap. The melt's height is fixed by an assumed volume for each oxide, which the added thickness mostly repeats.", "note": "This is one small glass. Its step scatters from glass to glass by 0.6 to 1.2 V, depending on the layer, so only the mean of many is a prediction. A state's shares are as the DFT code divides it among the atoms, and another division would give other shares.", "zero_of_the_shifts": "The blank only adds HfO₂ to HfO₂, which should shift nothing, yet its vacuum step lies 0.41 ± 0.05 V from that of the stack with no layer, for an unknown cause. So the zero of these shifts is unsure by about that much, and those from the blank were mostly more negative than the measured ones. This layer's mean shift is negative from the blank and positive from the stack with no layer, so the calculation doesn't show which way it moves a threshold.", "threshold_shift_of_all_cells_V": {"mean": -0.16, "standard_error": 0.075, "cells": 128, "mean_from_the_stack_with_no_layer": 0.25}, "r2SCAN": {"vacuum_step_hafnia_less_silica_eV": -0.382, "slab_gap_eV": 3.048, "highest_filled_state_shares": {"O": 0.95, "Si": 0.0, "Hf": 0.05, "Nb": 0.0, "Mg": 0.0}, "lowest_empty_state_shares": {"O": 0.3, "Si": 0.01, "Hf": 0.01, "Nb": 0.67, "Mg": 0.01}, "threshold_shift_V": -2.165, "largest_force_left_eV_per_angstrom": 0.115, "dopants": {"Mg": {"effective_coordination_number": 4.35, "oxygen_bond_angstrom": 2.013, "share_of_its_oxygens_on_Si": 0.42, "share_of_its_oxygens_on_Hf": 0.38}, "Nb": {"effective_coordination_number": 4.78, "oxygen_bond_angstrom": 1.934, "share_of_its_oxygens_on_Si": 0.32, "share_of_its_oxygens_on_Hf": 0.44}}, "Si_O_Si_bridges": 41, "oxygens_on_one_Si": 14, "O_O_bonds": 0}, "structure_from_the_learned_potentials": {"cell_angstrom": [10.5, 10.5, 30.0], "elements": "O O Si O O O O Si Si O O Si O O O Si O O Si Si Si O O Si O O O Si O O Si Si O O O O O Si Si O O O Si Si O O Si O O Si O O O O O O O O O Si O Si Si O O O O Si Si O O Si Hf O O O Hf Hf O O O Hf O Hf O Hf Hf O O Hf Hf O O O O Hf O O O O Hf Hf O Hf Hf O O O O O O O O O Hf Hf Hf Hf O O O O O Hf O O Hf O O O O Hf O O O Hf Hf O O O Hf O O O Nb O O O O O O O O Nb O O O O Mg Nb O Mg O Mg O O Mg Nb O O Mg O Mg O O Nb Nb", "tags": "100010111010110001101101111100110011101101010001000101011110010100001000112212121111212222222122211212122112112211121222122111111112122211221221111111111111111111111111111111111", "positions_angstrom": [[1.175, 5.729, 11.746], [0.514, 7.755, 7.951], [7.578, 5.099, 5.99], [5.448, 2.96, 7.344], [0.055, 9.728, 10.351], [6.96, 9.418, 5.773], [1.094, 10.054, 12.731], [7.57, 0.955, 12.03], [3.466, 0.048, 9.321], [1.35, 4.02, 5.405], [8.176, 0.635, 19.071], [0.034, 3.964, 6.39], [8.9, 1.228, 11.081], [4.787, 8.036, 14.367], [3.249, 5.728, 5.636], [6.077, 6.374, 8.244], [7.47, 6.648, 5.416], [9.95, 6.062, 9.781], [9.211, 0.065, 9.997], [3.808, 7.034, 6.4], [4.884, 5.079, 10.673], [7.436, 2.108, 13.166], [5.039, 7.69, 5.571], [1.409, 9.637, 11.228], [2.011, 8.153, 11.076], [7.842, 9.636, 9.902], [6.295, 0.968, 10.9], [4.07, 3.636, 13.134], [6.71, 7.757, 7.677], [0.316, 5.029, 7.581], [6.405, 10.394, 9.648], [3.925, 9.45, 14.318], [4.504, 6.445, 7.774], [2.979, 3.756, 7.477], [2.573, 0.245, 10.707], [4.868, 9.776, 9.62], [9.117, 6.644, 12.19], [4.164, 3.02, 8.301], [10.006, 5.591, 11.345], [9.275, 6.921, 16.234], [4.05, 3.232, 5.153], [2.009, 6.156, 9.287], [5.555, 2.891, 5.738], [0.871, 9.412, 14.23], [9.461, 0.794, 8.584], [3.743, 1.508, 8.709], [9.966, 0.881, 7.054], [4.885, 2.414, 16.404], [0.534, 10.145, 6.742], [2.902, 4.169, 5.886], [2.411, 9.718, 8.481], [6.012, 5.952, 9.834], [6.595, 4.036, 5.226], [3.752, 6.162, 11.11], [0.008, 2.388, 6.778], [7.657, 8.39, 14.888], [3.463, 4.196, 14.505], [9.405, 5.072, 14.385], [2.911, 3.037, 12.136], [0.559, 6.25, 8.592], [9.084, 4.483, 5.824], [6.243, 7.568, 14.844], [1.488, 8.949, 7.395], [4.444, 3.873, 9.656], [8.576, 0.774, 6.244], [6.12, 1.372, 5.562], [6.996, 5.216, 7.525], [7.029, 0.372, 6.499], [2.253, 6.583, 10.83], [2.605, 8.134, 6.51], [6.599, 0.377, 8.123], [6.583, 7.89, 6.052], [4.212, 3.803, 20.633], [3.338, 8.992, 17.519], [6.527, 5.574, 24.839], [1.608, 0.326, 23.033], [7.122, 5.507, 19.599], [2.719, 9.073, 23.315], [8.111, 2.0, 21.24], [9.385, 3.824, 22.834], [5.427, 2.088, 20.982], [4.627, 7.256, 20.788], [2.637, 0.403, 19.133], [4.224, 0.372, 20.658], [4.085, 2.076, 24.803], [6.825, 2.115, 19.559], [0.132, 0.323, 24.42], [4.138, 0.327, 22.839], [9.333, 2.076, 24.794], [2.722, 2.076, 23.324], [7.969, 5.573, 23.311], [9.332, 5.579, 24.79], [6.528, 9.069, 24.84], [2.743, 9.181, 21.163], [1.276, 2.074, 24.847], [5.384, 0.32, 24.424], [4.135, 3.823, 22.84], [0.127, 1.813, 20.63], [7.333, 0.566, 15.483], [6.854, 3.822, 23.032], [4.17, 7.076, 17.532], [5.382, 7.321, 24.417], [5.254, 9.137, 20.737], [5.383, 3.822, 24.425], [7.971, 2.073, 23.317], [8.584, 5.681, 21.107], [5.626, 6.857, 18.944], [1.605, 3.824, 23.034], [1.072, 3.837, 16.305], [4.819, 2.164, 13.457], [9.382, 7.323, 22.828], [6.855, 0.322, 23.03], [4.865, 5.131, 16.656], [6.798, 3.505, 15.152], [3.818, 0.505, 17.337], [0.13, 3.824, 24.423], [3.067, 3.943, 16.646], [2.719, 5.576, 23.317], [1.275, 5.576, 24.841], [9.387, 0.328, 22.832], [8.542, 9.468, 17.16], [4.133, 7.321, 22.833], [6.528, 2.07, 24.843], [9.33, 0.314, 20.722], [10.387, 1.257, 17.578], [3.071, 5.454, 21.129], [1.926, 8.892, 19.41], [2.946, 2.176, 21.172], [8.335, 7.256, 19.042], [3.227, 7.283, 19.349], [5.769, 3.892, 18.965], [0.13, 7.323, 24.415], [8.321, 9.065, 21.246], [1.602, 7.324, 23.023], [4.085, 9.072, 24.79], [7.969, 9.073, 23.309], [9.672, 3.61, 20.76], [7.253, 2.31, 17.5], [6.853, 7.323, 23.022], [1.277, 9.071, 24.84], [9.548, 7.542, 20.662], [9.334, 9.074, 24.785], [4.083, 5.576, 24.795], [7.442, 5.444, 17.44], [6.022, 1.772, 14.914], [5.162, 4.422, 12.15], [6.057, 7.567, 16.499], [0.665, 4.177, 19.737], [2.614, 5.829, 17.352], [4.606, 0.002, 15.427], [4.006, 10.035, 12.879], [5.718, 5.47, 21.058], [2.406, 1.7, 16.496], [8.885, 6.729, 14.098], [6.906, 6.254, 14.175], [9.156, 2.304, 15.725], [0.037, 0.026, 15.065], [9.789, 4.078, 11.811], [8.95, 3.26, 13.741], [8.629, 0.951, 17.142], [0.756, 7.132, 19.772], [1.12, 3.672, 12.472], [3.155, 3.557, 18.777], [8.646, 9.961, 14.389], [8.193, 3.747, 19.456], [7.738, 10.059, 12.738], [1.912, 5.586, 19.334], [6.366, 4.053, 16.931], [0.044, 9.446, 19.939], [10.307, 8.185, 14.091], [3.731, 1.184, 12.089], [0.481, 2.557, 13.91], [1.691, 2.33, 19.566], [2.372, 9.083, 14.777], [5.21, 0.802, 18.786], [0.576, 2.158, 15.731], [8.0, 7.689, 17.176]]}, "structure_after_r2SCAN": {"cell_angstrom": [10.5, 10.5, 30.0], "elements": "O O Si O O O O Si Si O O Si O O O Si O O Si Si Si O O Si O O O Si O O Si Si O O O O O Si Si O O O Si Si O O Si O O Si O O O O O O O O O Si O Si Si O O O O Si Si O O Si Hf O O O Hf Hf O O O Hf O Hf O Hf Hf O O Hf Hf O O O O Hf O O O O Hf Hf O Hf Hf O O O O O O O O O Hf Hf Hf Hf O O O O O Hf O O Hf O O O O Hf O O O Hf Hf O O O Hf O O O Nb O O O O O O O O Nb O O O O Mg Nb O Mg O Mg O O Mg Nb O O Mg O Mg O O Nb Nb", "tags": "100010111010110001101101111100110011101101010001000101011110010100001000112212121111212222222122211212122112112211121222122111111112122211221221111111111111111111111111111111111", "positions_angstrom": [[1.258, 5.783, 11.726], [0.514, 7.755, 7.951], [7.578, 5.099, 5.99], [5.448, 2.96, 7.344], [0.101, 9.738, 10.374], [6.96, 9.418, 5.773], [1.239, 10.115, 12.74], [7.625, 1.072, 12.008], [3.483, 0.049, 9.325], [1.35, 4.02, 5.405], [8.63, 0.851, 19.055], [0.034, 3.964, 6.39], [8.991, 1.232, 11.092], [5.092, 8.195, 14.403], [3.249, 5.728, 5.636], [6.077, 6.374, 8.244], [7.47, 6.648, 5.416], [9.981, 6.051, 9.797], [9.251, 0.064, 10.006], [3.808, 7.034, 6.4], [4.95, 5.093, 10.651], [7.604, 2.256, 13.121], [5.039, 7.69, 5.571], [1.471, 9.667, 11.236], [2.099, 8.196, 11.04], [7.868, 9.658, 9.924], [6.382, 1.076, 10.851], [4.274, 3.713, 13.137], [6.71, 7.757, 7.677], [0.316, 5.029, 7.581], [6.437, 10.433, 9.663], [4.188, 9.584, 14.32], [4.504, 6.445, 7.774], [2.979, 3.756, 7.477], [2.613, 0.286, 10.709], [4.898, 9.81, 9.646], [9.255, 6.724, 12.219], [4.164, 3.02, 8.301], [10.08, 5.631, 11.376], [9.622, 7.105, 16.257], [4.05, 3.232, 5.153], [2.028, 6.186, 9.26], [5.555, 2.891, 5.738], [1.102, 9.479, 14.26], [9.461, 0.794, 8.584], [3.743, 1.508, 8.709], [9.966, 0.881, 7.054], [5.242, 2.561, 16.418], [0.534, 10.145, 6.742], [2.902, 4.169, 5.886], [2.411, 9.718, 8.481], [6.063, 5.981, 9.823], [6.595, 4.036, 5.226], [3.809, 6.169, 11.072], [0.008, 2.388, 6.778], [7.993, 8.525, 14.854], [3.768, 4.32, 14.524], [9.752, 5.162, 14.407], [3.069, 3.155, 12.166], [0.559, 6.25, 8.592], [9.084, 4.483, 5.824], [6.564, 7.726, 14.86], [1.488, 8.949, 7.395], [4.48, 3.89, 9.638], [8.576, 0.774, 6.244], [6.12, 1.372, 5.562], [6.996, 5.216, 7.525], [7.029, 0.372, 6.499], [2.32, 6.621, 10.793], [2.605, 8.134, 6.51], [6.599, 0.377, 8.123], [6.583, 7.89, 6.052], [4.676, 3.996, 20.646], [3.734, 9.191, 17.518], [7.006, 5.787, 24.844], [2.087, 0.539, 23.038], [7.562, 5.685, 19.59], [3.198, 9.286, 23.32], [8.56, 2.206, 21.234], [9.864, 4.037, 22.84], [5.881, 2.282, 20.978], [5.076, 7.445, 20.787], [3.063, 0.624, 19.132], [4.674, 0.564, 20.658], [4.564, 2.289, 24.809], [7.272, 2.31, 19.55], [0.611, 0.536, 24.426], [4.617, 0.54, 22.844], [9.812, 2.288, 24.8], [3.201, 2.289, 23.329], [8.448, 5.786, 23.317], [9.811, 5.792, 24.796], [7.007, 9.282, 24.845], [3.172, 9.423, 21.165], [1.755, 2.287, 24.852], [5.862, 0.533, 24.429], [4.614, 4.036, 22.845], [0.569, 2.018, 20.623], [7.611, 0.75, 15.49], [7.333, 4.034, 23.038], [4.553, 7.272, 17.55], [5.861, 7.534, 24.423], [5.691, 9.333, 20.736], [5.862, 4.035, 24.43], [8.45, 2.286, 23.322], [9.03, 5.876, 21.105], [6.054, 7.043, 18.934], [2.084, 4.037, 23.039], [1.411, 4.032, 16.298], [4.993, 2.233, 13.436], [9.861, 7.536, 22.833], [7.334, 0.535, 23.035], [5.228, 5.296, 16.648], [7.114, 3.616, 15.128], [4.207, 0.711, 17.358], [0.609, 4.037, 24.428], [3.425, 4.138, 16.675], [3.198, 5.788, 23.323], [1.753, 5.789, 24.846], [9.865, 0.54, 22.838], [8.817, 9.634, 17.179], [4.612, 7.534, 22.839], [7.006, 2.283, 24.849], [9.776, 0.523, 20.716], [10.772, 1.414, 17.513], [3.546, 5.664, 21.12], [2.348, 9.112, 19.42], [3.401, 2.393, 21.181], [8.757, 7.422, 19.044], [3.66, 7.5, 19.365], [6.193, 4.079, 18.963], [0.609, 7.536, 24.42], [8.777, 9.28, 21.252], [2.08, 7.537, 23.028], [4.564, 9.284, 24.795], [8.448, 9.285, 23.315], [10.108, 3.819, 20.763], [7.661, 2.503, 17.488], [7.332, 7.536, 23.027], [1.756, 9.283, 24.845], [9.972, 7.746, 20.664], [9.813, 9.287, 24.79], [4.562, 5.789, 24.8], [7.822, 5.605, 17.408], [6.276, 1.9, 14.87], [5.327, 4.488, 12.111], [6.398, 7.772, 16.513], [1.121, 4.394, 19.781], [2.99, 6.023, 17.379], [4.886, 0.171, 15.382], [4.194, 10.112, 12.85], [6.182, 5.666, 21.065], [2.759, 1.88, 16.483], [9.203, 6.816, 14.154], [7.208, 6.357, 14.288], [9.489, 2.444, 15.688], [0.201, 0.066, 15.058], [9.904, 4.119, 11.867], [9.167, 3.355, 13.789], [8.998, 1.115, 17.106], [1.205, 7.352, 19.839], [1.286, 3.811, 12.5], [3.587, 3.723, 18.759], [8.822, 10.163, 14.327], [8.64, 3.944, 19.435], [7.68, 10.208, 12.798], [2.343, 5.816, 19.383], [6.736, 4.22, 16.91], [0.458, 9.654, 19.881], [10.691, 8.144, 14.07], [3.748, 1.267, 12.15], [0.78, 2.638, 13.914], [2.146, 2.544, 19.615], [2.63, 9.251, 14.803], [5.636, 0.98, 18.78], [0.94, 2.356, 15.753], [8.332, 7.851, 17.2]]}, "run_times": ["melt and quench of 2 cells with the learned potential PET-MAD, 64 runs (177 atoms): 2,523 to 6,088 s each on 4 vCPUs (AMD EPYC, Intel Xeon).", "r²SCAN relaxation, 128 runs (177 atoms): 108 to 919 s each on 16 vCPUs (AMD EPYC, Intel Xeon).", "HSE06 single point, 4 runs (177 atoms): 481 to 632 s each on 16 vCPUs (AMD EPYC)."]}